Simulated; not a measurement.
{"formula": "Ba3BiO", "space_group": "Pm-3m", "property": "shifts of the vibrations at Γ with pressure", "method": {"name": "harmonic modes at Γ, from force constants by displacements in r²SCAN+rVV10, in cells with 2% less and more volume, with the shape and atoms relaxed", "program": "The DFT code, with our own scripts for the modes and their slopes", "known_error": "In our only test on a metal, Sb, the slope was nearly twice the measured one, while in 14 insulators without moments, half of 62 measured slopes, all under 10 cm⁻¹ per GPa, were met within 0.4."}, "notes": ["A Grüneisen parameter is −d ln ν/d ln V, and a slope is that times the frequency over the bulk modulus, both at zero pressure and 0 K.", "In our tests, two codes' Grüneisen parameters differed by up to 0.15 for lines above 170 cm⁻¹, and mostly by up to 0.4 for those from 90 to 150, and none under 90 was compared. For a line near 90 cm⁻¹ that pressure softens fast, they were −5.9 and −4.4.", "In our tests on 20 non-magnetic metals in r²SCAN, 1.5 times the k-points along each axis changed the highest line's Grüneisen parameter by 3% or less in 18, and by 10 and 14% in the other two.", "The k-points can move a metal's low modes far: in our tests a denser mesh raised one by half in one metal, and made a large imaginary one real in another.", "The vibrations are calculated without spin–orbit coupling, which can shift them with such heavy atoms."], "caution": "Some of these results are doubtful; see the notes after them.", "structure": {"cell": {"a": 5.412}, "sites": [["Ba", "3c", 0, 0.5, 0.5], ["Bi", "1a", 0, 0, 0], ["O", "1b", 0.5, 0.5, 0.5]], "relaxed_in": "r²SCAN+rVV10", "starting_structure": "a calculated one from the Alexandria database"}, "values": {"highest_mode_slope_cm-1_per_GPa": 11.6, "highest_mode_gruneisen_parameter": 2.29, "least_gruneisen_parameter_of_modes_from_50_cm-1": 0.8, "modes": [{"frequency_cm-1": 67, "symmetry": "T1u", "allowed_in": "infrared", "gruneisen_parameter": 1.9, "slope_cm-1_per_GPa": 3.0, "kinetic_energy_and_motion": "Bi 66%, Ba 33%"}, {"frequency_cm-1": 69, "symmetry": "T2u", "allowed_in": "neither Raman nor infrared", "gruneisen_parameter": 0.8, "slope_cm-1_per_GPa": 1.3, "kinetic_energy_and_motion": "Ba 100%"}, {"frequency_cm-1": 116, "symmetry": "T1u", "allowed_in": "infrared", "gruneisen_parameter": 1.0, "slope_cm-1_per_GPa": 2.6, "kinetic_energy_and_motion": "Ba 99%"}, {"frequency_cm-1": 218, "symmetry": "T1u", "allowed_in": "infrared", "gruneisen_parameter": 2.29, "slope_cm-1_per_GPa": 11.6, "kinetic_energy_and_motion": "O 96%; stretches Ba–O"}], "bulk_modulus_GPa": 43}, "ground_state": {"method": "r²SCAN+rVV10", "program": "dft", "energy_above_hull_meV_per_atom": 25, "magnetic_order": "none"}, "notes_on_the_results": {"notes": ["If it's really a metal, free electrons largely hide the infrared lines.", "A separate calculation of its harmonic spectrum, by frozen waves, found no imaginary mode at its own wavevectors."]}, "run_times": {"this_property": ["r²SCAN+rVV10 relaxation in a fixed cell, 3 runs (5 atoms, 9×9×9 k-mesh, 1 step): 7 to 12 s each on 16 vCPUs (Intel Xeon), summing to 26 s.", "r²SCAN+rVV10 finite-difference Γ-point phonons with their ground state, 3 runs (5 atoms, 9×9×9 k-mesh): 37 to 70 s each on 16 vCPUs, summing to 2.8 min.", "Together these used 51 vCPU-minutes."]}}